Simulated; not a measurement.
{"formula": "La4SnAsTe2", "space_group": "P2/m", "property": "electric field gradients and quadrupole couplings", "method": {"name": "r²SCAN+rVV10", "program": "dft", "known_error": "In our tests on 74 crystals, 83 quadrupole couplings of various elements lay typically 10% from the measured ones, and within 25% four times in five, though small ones can be far off."}, "notes": ["The gradients are for atoms at rest. Vzz is the tensor's principal value of largest size. A coupling is the size of eQVzz/h, for the isotope's tabulated quadrupole moment Q (Stone, IAEA, INDC(NDS)-0833, 2021). A site's number counts its element's sites in the structure's order.", "Spin–orbit coupling is left out, which can move the gradients at and beside Sn and Te. In our tests it moved some heavy elements' by next to nothing, and Bi's in Bi₂Se₃ by over half."], "caution": "Some of these results are doubtful; see the notes after them.", "values": {"sites": {"La1": {"Vzz_1e21_V_per_m2": -2.53, "asymmetry": 0.2, "isotope": "139La", "quadrupole_coupling_size_MHz": 12.6, "highest_NQR_line_MHz": 2.69}, "La2": {"Vzz_1e21_V_per_m2": 2.44, "asymmetry": 0.25, "isotope": "139La", "quadrupole_coupling_size_MHz": 12.2, "highest_NQR_line_MHz": 2.59}, "Sn": {"Vzz_1e21_V_per_m2": 1.69, "asymmetry": 0.24}, "As": {"Vzz_1e21_V_per_m2": 1.38, "asymmetry": 0.86, "Vzz_axis": "at 54° to its shortest bond (to La)", "isotope": "75As", "quadrupole_coupling_size_MHz": 10.4, "highest_NQR_line_MHz": 5.78}, "Te1": {"Vzz_1e21_V_per_m2": -2.52, "asymmetry": 0.69}, "Te2": {"Vzz_1e21_V_per_m2": -2.2, "asymmetry": 0.09}}}, "structure": {"cell": {"a": 7.849, "b": 4.535, "c": 7.916, "beta": 109.33}, "sites": [["La", "2m", 0.2626, 0, 0.7709], ["La", "2n", 0.2512, 0.5, 0.2351], ["Sn", "1a", 0, 0, 0], ["As", "1e", 0.5, 0.5, 0], ["Te", "1f", 0, 0.5, 0.5], ["Te", "1g", 0.5, 0, 0.5]], "relaxed_in": "r²SCAN+rVV10", "starting_structure": "a calculated one from the Alexandria database"}, "ground_state": {"method": "r²SCAN+rVV10", "program": "dft", "energy_above_hull_meV_per_atom": 12, "magnetic_order": "none"}, "notes_on_the_results": {"notes": ["By Löwdin's projections, As's p orbital along the axis of Vzz holds 1.33 electrons, and the two across it 1.32 each on average. These counts move charge from anions to cations, so they compare only between sites with like neighbours, and to about 0.03 electron. In our tests an imbalance of under 0.2 electron followed the gradient poorly.", "At La1, La2, Sn, Te1 and Te2, a coarser mesh of k-points may change the gradient by up to a quarter, or by 0.04 × 10²¹ V/m² where it is small.", "Where the asymmetry is near 1, Vzz's sign and axis say little."]}, "run_times": {"this_property": ["r²SCAN+rVV10 single point with electric field gradients, 2 runs (8 atoms): 23 s (686 k-points) and 48 s (1,458 k-points) on 16 vCPUs (AMD EPYC).", "r²SCAN+rVV10 single point (8 atoms, 336 k-points): 21 s on 16 vCPUs (AMD EPYC).", "Together these used 25 vCPU-minutes."]}}